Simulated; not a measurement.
{"material": "amorphous SiO₂/largely crystalline HfO₂ with an oxide layer of Sc, at 3.6×10¹⁴ cations/cm²", "family": "thinner and thicker dipole layers between amorphous silica and largely crystalline hafnia", "design": {"dopant": "Sc", "codopant": null, "share": 50, "cations": 4}, "added_cations_1e14_per_cm2": {"Sc": 3.63}, "method": "Learned potentials made this structure. NEP89 quenched the two films, and PET-MAD relaxed them, and then, with every mass set to 25 u, melted the middle of the stack at 5000 K, held it at 3200 K for 4.5 ps, cooled it to 1400 K in 9 ps and then to 100 K, and relaxed it. r²SCAN at 500 eV (PAW, Γ point, dipole correction) then relaxed it for up to 12 steps, towards 0.12 eV/Å. Atoms tagged 0 stayed where the potentials put them, and those tagged 2 moved as one body. The undoped stacks' and crystalline oxides' values were calculated beforehand in the DFT code, with the same PAW files. A threshold shift is the vacuum step of a blank, which is the same stack with a layer of HfO₂, less this stack's. The blank's layer has as many cations as this one. What HSE06 adds to the blank is taken from a blank with eight. No cell was tested for whether bonds still join the silica to the hafnia.", "check_against_measurements": "At this dose the method failed its check. With La, Al and Y, mean shifts from the blank were 0.165 V off, where predicting no shift gives 0.166, though the three came out in the measured order. From the stack with no layer, which wasn't the check's zero, they were 0.05 V off. The measured values were interpolated or scaled from other doses, and the other elements and quantities are unchecked at this one. Measured with Sc alone, in other stacks: −0.05 V for a whole film of its oxide, with fixed charge taken out (Adachi et al., ECS Transactions 11(4), 157, 2007).", "limits": "There is no silicon channel, gate metal or fixed charge, and the layer was put at the interface by hand. The potentials have no explicit long-range electrostatics. PET-MAD's energies favour large dipoles more than r²SCAN's do, so it probably exaggerates differences between layers. The slab's free faces can set its gap. The melt's height is fixed by an assumed volume for each oxide, which the added thickness mostly repeats.", "note": "This is one small glass. Its step scatters from glass to glass by 0.6 to 1.2 V, depending on the layer, so only the mean of many is a prediction. A state's shares are as the DFT code divides it among the atoms, and another division would give other shares.", "zero_of_the_shifts": "The blank only adds HfO₂ to HfO₂, which should shift nothing, yet its vacuum step lies 0.21 ± 0.05 V from that of the stack with no layer, for an unknown cause. So the zero of these shifts is unsure by about that much, and those from the blank were mostly more negative than the measured ones. This layer's mean shift is negative from the blank and positive from the stack with no layer, so the calculation doesn't show which way it moves a threshold.", "threshold_shift_of_all_cells_V": {"mean": -0.007, "standard_error": 0.067, "cells": 128, "mean_from_the_stack_with_no_layer": 0.206}, "r2SCAN": {"vacuum_step_hafnia_less_silica_eV": -1.622, "slab_gap_eV": 4.196, "highest_filled_state_shares": {"O": 0.94, "Si": 0.01, "Hf": 0.01, "Sc": 0.04}, "lowest_empty_state_shares": {"O": 0.4, "Si": 0.0, "Hf": 0.58, "Sc": 0.02}, "threshold_shift_V": -0.257, "largest_force_left_eV_per_angstrom": 0.406, "dopants": {"Sc": {"effective_coordination_number": 5.02, "oxygen_bond_angstrom": 2.115, "share_of_its_oxygens_on_Si": 0.44, "share_of_its_oxygens_on_Hf": 0.78}}, "Si_O_Si_bridges": 41, "oxygens_on_one_Si": 14, "O_O_bonds": 0}, "structure_from_the_learned_potentials": {"cell_angstrom": [10.5, 10.5, 28.0], "elements": "O Si Si O O Si Si O O Si O O O O O O Si Si O O O O O Si O O O O O Si O O Si Si Si O O O O O Si O Si O O Si O Si O O O O O O Si Si Si O Si O Si O O O O O Si Si Si O O O O O Hf O O O O O Hf O Hf O Hf O O O O Hf O O O O O Hf O Hf Hf O Hf O O Hf Hf O O O O Hf O O Hf O O Hf Hf O Hf Hf O Hf Hf O O O Hf O O O O Hf O Hf O O Hf Hf O O O O O O Sc O Sc O O O Sc O O Sc", "tags": "1000100101101101111100110000111110100111001011001001100111001011001001112222122121212212112222211222212112121122122112121111112121122112221111111111111111", "positions_angstrom": [[3.401, 1.534, 15.405], [0.858, 0.258, 6.852], [0.683, 7.931, 6.504], [0.767, 7.976, 8.134], [1.101, 2.508, 13.241], [5.648, 7.048, 6.758], [1.409, 3.101, 6.917], [4.935, 6.409, 13.229], [6.904, 7.275, 5.706], [2.398, 1.927, 12.472], [3.22, 1.554, 18.625], [8.52, 2.298, 8.379], [5.224, 3.716, 15.08], [8.217, 9.562, 11.749], [2.857, 6.079, 8.223], [5.877, 10.27, 12.358], [3.502, 6.716, 12.53], [9.783, 9.84, 11.61], [0.478, 8.99, 12.364], [2.09, 9.061, 10.354], [10.346, 3.455, 6.658], [1.143, 9.414, 5.97], [10.282, 4.95, 15.048], [2.04, 9.268, 11.96], [4.306, 6.373, 6.102], [8.108, 4.556, 7.158], [7.948, 8.412, 7.79], [8.141, 2.042, 5.906], [2.487, 0.247, 12.689], [7.857, 2.752, 9.855], [6.905, 5.746, 11.645], [1.631, 4.824, 10.293], [6.54, 6.174, 13.18], [8.178, 8.204, 6.17], [6.895, 10.365, 11.137], [1.36, 10.481, 8.374], [1.685, 6.778, 5.976], [2.311, 2.137, 10.889], [7.311, 1.402, 10.605], [3.09, 8.306, 12.68], [8.206, 0.493, 6.46], [6.148, 6.028, 7.906], [10.424, 1.455, 13.684], [6.993, 0.261, 7.554], [2.374, 5.929, 13.336], [4.625, 1.251, 17.888], [1.627, 2.932, 8.504], [8.802, 3.104, 6.983], [10.059, 9.587, 10.026], [5.395, 8.51, 7.488], [6.852, 3.969, 9.409], [8.709, 3.672, 10.959], [3.606, 6.498, 10.902], [9.749, 0.4, 6.974], [2.838, 5.842, 6.629], [2.298, 3.374, 9.869], [8.416, 5.329, 11.107], [7.335, 5.014, 14.07], [6.639, 9.308, 8.223], [1.596, 1.596, 6.284], [3.803, 2.985, 14.754], [2.412, 4.269, 6.344], [6.411, 9.538, 9.797], [10.007, 0.82, 12.236], [9.667, 7.594, 5.98], [8.064, 9.692, 5.465], [3.04, 5.536, 9.748], [0.899, 9.18, 9.225], [7.376, 5.182, 8.475], [8.417, 5.905, 9.54], [9.393, 5.985, 12.234], [3.783, 4.054, 9.639], [4.574, 6.416, 20.724], [4.243, 8.166, 22.535], [3.095, 9.916, 22.109], [7.052, 4.666, 22.488], [5.998, 8.176, 18.824], [9.496, 8.169, 22.532], [7.095, 9.92, 20.529], [10.298, 7.758, 14.979], [0.431, 1.167, 21.002], [4.053, 10.307, 17.308], [5.688, 4.666, 21.01], [5.889, 6.424, 16.83], [3.098, 2.916, 22.106], [1.8, 4.672, 22.485], [8.115, 3.274, 16.534], [7.101, 6.41, 20.527], [2.869, 4.043, 15.591], [7.521, 9.82, 18.242], [4.571, 2.916, 20.716], [4.569, 9.919, 20.724], [9.822, 6.42, 20.719], [1.799, 1.167, 22.475], [9.496, 4.672, 22.535], [2.208, 9.95, 18.496], [3.341, 8.164, 18.527], [8.351, 6.417, 22.112], [5.686, 1.169, 21.014], [9.494, 1.162, 22.53], [8.349, 2.918, 22.117], [3.642, 2.719, 13.146], [1.846, 2.92, 20.522], [1.698, 2.938, 18.454], [9.106, 6.399, 14.198], [7.101, 2.917, 20.531], [0.804, 6.292, 16.986], [9.822, 2.921, 20.727], [0.786, 1.06, 18.852], [2.599, 10.273, 15.15], [9.815, 9.917, 20.714], [7.054, 8.166, 22.481], [9.801, 4.711, 17.101], [1.846, 9.914, 20.522], [1.85, 6.416, 20.522], [7.162, 2.988, 18.371], [7.303, 6.465, 18.338], [4.24, 1.171, 22.535], [4.799, 8.225, 17.001], [3.098, 6.416, 22.11], [4.259, 9.079, 15.076], [4.617, 4.791, 16.922], [2.185, 6.461, 18.415], [5.266, 2.647, 17.327], [0.599, 4.662, 18.889], [0.657, 0.47, 14.757], [0.436, 4.671, 21.008], [3.109, 4.548, 18.297], [1.802, 8.169, 22.479], [8.388, 4.672, 18.608], [0.793, 8.23, 18.798], [8.349, 9.916, 22.111], [7.052, 1.171, 22.49], [10.073, 8.142, 16.975], [3.39, 6.49, 16.581], [4.242, 4.662, 22.53], [0.435, 8.17, 21.004], [5.684, 8.168, 21.01], [9.173, 9.927, 16.844], [1.56, 9.476, 16.652], [5.852, 4.724, 18.745], [8.571, 8.103, 18.533], [8.687, 6.449, 16.661], [6.551, 1.126, 14.758], [1.721, 5.664, 15.133], [6.494, 9.345, 16.575], [6.16, 9.8, 14.321], [5.876, 0.918, 18.885], [9.174, 2.039, 14.505], [0.351, 2.911, 16.954], [7.236, 2.939, 14.707], [7.293, 7.501, 13.804], [8.285, 1.306, 18.245], [9.515, 1.402, 16.546]]}, "structure_after_r2SCAN": {"cell_angstrom": [10.5, 10.5, 28.0], "elements": "O Si Si O O Si Si O O Si O O O O O O Si Si O O O O O Si O O O O O Si O O Si Si Si O O O O O Si O Si O O Si O Si O O O O O O Si Si Si O Si O Si O O O O O Si Si Si O O O O O Hf O O O O O Hf O Hf O Hf O O O O Hf O O O O O Hf O Hf Hf O Hf O O Hf Hf O O O O Hf O O Hf O O Hf Hf O Hf Hf O Hf Hf O O O Hf O O O O Hf O Hf O O Hf Hf O O O O O O Sc O Sc O O O Sc O O Sc", "tags": "1000100101101101111100110000111110100111001011001001100111001011001001112222122121212212112222211222212112121122122112121111112121122112221111111111111111", "positions_angstrom": [[3.711, 1.072, 15.027], [0.858, 0.258, 6.852], [0.683, 7.931, 6.504], [0.767, 7.976, 8.134], [1.487, 2.399, 12.966], [5.648, 7.048, 6.758], [1.409, 3.101, 6.917], [5.066, 6.388, 13.146], [6.904, 7.275, 5.706], [2.713, 1.69, 12.196], [3.383, 1.174, 18.22], [8.52, 2.298, 8.379], [5.488, 3.296, 14.768], [8.258, 9.699, 11.834], [2.857, 6.079, 8.223], [5.884, 10.27, 12.365], [3.624, 6.571, 12.436], [9.823, 9.85, 11.53], [0.45, 8.919, 12.29], [2.105, 8.913, 10.287], [10.346, 3.455, 6.658], [1.143, 9.414, 5.97], [10.469, 4.642, 14.725], [2.01, 9.079, 11.87], [4.306, 6.373, 6.102], [8.108, 4.556, 7.158], [7.948, 8.412, 7.79], [8.141, 2.042, 5.906], [2.625, 0.026, 12.484], [7.862, 2.751, 9.837], [7.008, 5.796, 11.522], [1.884, 4.672, 10.378], [6.67, 6.137, 13.077], [8.178, 8.204, 6.17], [6.902, 10.396, 11.145], [1.36, 10.481, 8.374], [1.685, 6.778, 5.976], [2.678, 1.921, 10.622], [7.279, 1.431, 10.611], [2.958, 8.093, 12.715], [8.206, 0.493, 6.46], [6.148, 6.028, 7.906], [10.718, 1.457, 13.38], [6.993, 0.261, 7.554], [2.595, 5.575, 13.113], [4.814, 0.854, 17.552], [1.627, 2.932, 8.504], [8.802, 3.104, 6.983], [10.012, 9.497, 9.965], [5.395, 8.51, 7.488], [6.852, 3.969, 9.409], [8.74, 3.649, 10.915], [3.781, 6.475, 10.805], [9.749, 0.4, 6.974], [2.838, 5.842, 6.629], [2.524, 3.276, 9.766], [8.503, 5.311, 11.003], [7.446, 4.91, 13.876], [6.639, 9.308, 8.223], [1.596, 1.596, 6.284], [4.077, 2.56, 14.459], [2.412, 4.269, 6.344], [6.472, 9.525, 9.816], [10.297, 0.85, 11.91], [9.667, 7.594, 5.98], [8.064, 9.692, 5.465], [3.178, 5.474, 9.695], [0.899, 9.18, 9.225], [7.376, 5.182, 8.475], [8.492, 5.882, 9.45], [9.536, 5.93, 12.072], [3.952, 4.024, 9.415], [4.759, 5.998, 20.354], [4.429, 7.747, 22.165], [3.281, 9.498, 21.739], [7.238, 4.248, 22.119], [6.184, 7.764, 18.472], [9.682, 7.751, 22.162], [7.281, 9.501, 20.16], [10.532, 7.478, 14.714], [0.617, 0.748, 20.633], [4.287, 9.881, 17.049], [5.874, 4.247, 20.641], [6.074, 6.022, 16.487], [3.284, 2.497, 21.737], [1.986, 4.253, 22.115], [8.235, 3.022, 16.179], [7.287, 5.992, 20.158], [3.103, 3.573, 15.293], [7.735, 9.449, 17.917], [4.757, 2.498, 20.346], [4.755, 9.501, 20.355], [10.008, 6.001, 20.349], [1.984, 0.748, 22.105], [9.682, 4.253, 22.166], [2.41, 9.575, 18.127], [3.522, 7.75, 18.17], [8.537, 5.998, 21.742], [5.872, 0.75, 20.644], [9.68, 0.744, 22.161], [8.535, 2.499, 21.747], [4.022, 2.368, 12.84], [2.031, 2.502, 20.153], [1.817, 2.509, 18.068], [9.278, 6.143, 14.061], [7.287, 2.498, 20.161], [0.985, 5.891, 16.674], [10.007, 2.502, 20.357], [0.982, 0.64, 18.514], [2.831, 9.84, 14.736], [10.001, 9.498, 20.344], [7.24, 7.748, 22.111], [9.972, 4.309, 16.777], [2.031, 9.495, 20.152], [2.036, 5.998, 20.153], [7.352, 2.599, 18.008], [7.492, 6.085, 17.987], [4.426, 0.752, 22.165], [4.975, 7.812, 16.667], [3.284, 5.997, 21.74], [4.514, 8.758, 14.801], [4.815, 4.38, 16.613], [2.383, 6.05, 18.068], [5.444, 2.243, 16.983], [0.769, 4.237, 18.532], [0.742, 0.384, 14.496], [0.622, 4.252, 20.638], [3.269, 4.138, 17.934], [1.988, 7.75, 22.109], [8.568, 4.295, 18.288], [0.999, 7.849, 18.444], [8.535, 9.497, 21.741], [7.238, 0.752, 22.12], [10.283, 7.79, 16.693], [3.571, 6.073, 16.224], [4.428, 4.244, 22.16], [0.621, 7.752, 20.634], [5.87, 7.749, 20.641], [9.355, 9.54, 16.506], [1.786, 9.122, 16.261], [6.025, 4.325, 18.391], [8.762, 7.723, 18.217], [8.873, 6.099, 16.32], [7.426, 0.693, 14.761], [1.925, 5.215, 14.871], [6.692, 8.946, 16.268], [6.594, 9.453, 14.179], [6.071, 0.536, 18.54], [9.471, 2.194, 14.035], [0.418, 2.496, 16.614], [7.483, 2.699, 14.349], [7.426, 7.456, 13.712], [8.458, 0.942, 17.815], [9.49, 0.995, 15.938]]}, "run_times": ["melt and quench of 2 cells with the learned potential PET-MAD, 64 runs (154 atoms): 1,883 to 4,346 s each on 4 vCPUs (AMD EPYC, Intel Xeon).", "r²SCAN relaxation, 128 runs (154 atoms): 101 to 874 s each on 16 vCPUs (AMD EPYC, Intel Xeon).", "HSE06 single point, 4 runs (154 atoms): 328 to 434 s each on 16 vCPUs (AMD EPYC)."]}